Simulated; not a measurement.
{"formula": "CeVO4", "space_group": "I4_1/amd", "property": "the elastic constants, and the bulk, shear and Young's moduli", "method": {"name": "small strains, starting from the crystal as relaxed in revTPSS", "program": "VASP 6.6.1", "run_in": "revTPSS", "as_run": ["VASP strained the relaxed crystal, in revTPSS."], "in_general": "The cell is strained slightly along each independent direction, its atoms are relaxed, and the elastic constants are read from the stresses, in the ground state's own method and magnetic order. The moduli are Hill's means for a dense polycrystal at 0 K. They say how a perfect crystal gives at first, and nothing of when it yields or breaks. Our DFT code, VASP or ABINIT gives the forces and stresses, and our own scripts fit the constants to them. Outside our DFT code they also relax the atoms, and they correct VASP's stress for its cutoff.", "caveats": ["The ground state's runs didn't search the filling of the open d or f shell, so a state of lower energy, perhaps with a gap, may have been missed."]}, "notes": ["VASP strained the relaxed crystal, in revTPSS."], "values": {"bulk_modulus_in_GPa": null, "shear_modulus_in_GPa": null, "Young's_modulus_in_GPa": null}, "structure": {"origin_choice": 2, "cell": {"a": 7.363, "c": 6.443}, "sites": [["Ce", "4a", 0, 0.75, 0.125], ["V", "4b", 0, 0.25, 0.375], ["O", "16h", 0, 0.0693, 0.2031]], "relaxed_in": "revTPSS", "starting_structure": "a measured one from the Crystallography Open Database"}, "notes_on_the_results": {"notes": ["Stiffness: no result. A strained cell's calculation didn't finish."]}, "run_times": {"this_calculation": ["The learned potential PET-OMat, finite-difference Hessian to precondition DFT's relaxation (12 atoms): 8 s on 4 vCPUs (Intel Xeon).", "VASP, revTPSS relaxation in a fixed cell for the elastic constants, unfinished (12 atoms, 10×10×10 k-mesh, spin-polarised): 5.0 h on 32 vCPUs (Intel Xeon).", "Together these used 160 vCPU-hours."]}}